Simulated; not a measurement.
{"formula": "LiIn", "space_group": "Fd-3m", "property": "sound speeds, the Debye temperature, and rough estimates of the thermal conductivity", "method": {"name": "Christoffel's equation for sound, starting from the crystal as relaxed in r²SCAN", "program": "VASP 6.6.1", "run_in": "r²SCAN", "by_quantity": ["Debye temperature, longitudinal speed of sound, transverse speed of sound: r²SCAN, from the elastic constants"], "in_general": "The elastic constants, from strained cells in the ground state's own method, give the speeds and the Debye temperature. Cahill's model gives the conductivity of a glass, and Slack's formula a rough one for the crystal, with no scattering calculated and the anharmonicity guessed from Poisson's ratio. In our test on 51 measured crystals, with r²SCAN's elastic constants, Slack's was typically off by a factor of 2.6, either way. The ground state's own program gives the stresses. Our own scripts fit the elastic constants to them, and apply the published formulas."}, "values": {"longitudinal_sound_speed_of_a_polycrystal_in_km/s": 3.56, "shear_sound_speed_of_a_polycrystal_in_km/s": 1.99, "Debye_mean_of_the_sound_speeds_in_km/s": 2.11, "highest_sound_speed_in_any_direction_in_km/s": 4.16, "lowest_sound_speed_in_any_direction_in_km/s": 1.22, "acoustic_impedance_of_a_polycrystal_in_MRayl": 18.0, "Debye_temperature_from_the_elastic_constants_in_K": 231, "least_lattice_thermal_conductivity_at_300_K_by_Cahill's_model_in_W/(m_K)": 0.55, "lattice_thermal_conductivity_at_300_K_by_Slack's_formula_in_W/(m_K)": null}, "structure": {"origin_choice": 2, "cell": {"a": 6.831}, "sites": [["Li", "8a", 0.125, 0.125, 0.125], ["In", "8b", 0.375, 0.375, 0.375]], "relaxed_in": "r²SCAN", "starting_structure": "a measured one from the Crystallography Open Database"}, "notes_on_the_results": {"notes": ["Sound, from the elastic constants by VASP's r²SCAN: in a polycrystal 3.56 km/s lengthwise and 1.99 in shear, from a bulk modulus of 37.3 GPa, a shear modulus of 20.1 GPa and a density of 5.07 g/cm³. Its acoustic impedance is 18.0 MRayl.", "The three waves' speeds in km/s are 3.06, 2.73 and 2.73 along a. Over all directions they range from 1.22 to 4.16.", "Debye temperature: 231 K, from a mean speed of 2.11 km/s, which is over the single crystal's directions and weights the slowest waves most.", "Cahill's model gives 0.55 W/(m K) at 300 K for the conductivity that its lattice would have as a glass, which is roughly the least that it could have.", "In r²SCAN it is a metal, whose electrons carry and scatter heat, so Slack's estimate is left out."]}, "run_times": {"this_calculation": ["The learned potential PET-OMat, finite-difference Hessian to precondition DFT's relaxation, 2 runs (4 atoms): 9 s each on 4 vCPUs (AMD EPYC).", "VASP, r²SCAN relaxation in a fixed cell for the elastic constants, 2 runs (4 atoms, 15×15×15 k-mesh, 3 steps): 15 to 17 min each on 16 vCPUs (AMD EPYC).", "Together these used 8.5 vCPU-hours."]}}